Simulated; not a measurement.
{"formula": "La2Pt3AgAl4", "space_group": "P-4m2", "property": "Bader charges", "method": {"name": "r²SCAN, with Bader's analysis of the density", "program": "our DFT code", "known_error": "In our tests on over 100 crystals, our DFT code's and VASP's mean charges of an element differed by 0.01 e in the median, and by about 0.3 e at most, in perchlorates, where our DFT code's match a calculation with all the electrons."}, "notes": ["Sites are numbered by element in the order of the structure's list, and are given only where an element's atoms differ by 0.05 e or more.", "A Bader charge is not an oxidation state: in a salt it's usually smaller, and in an alloy it also counts how the atoms share the space.", "Our own script averages the atoms' charges, and gives any maximum of the density on a bond between two like atoms of a non-metal or metalloid to those atoms.", "Electrons between the atoms, as in an electride, count as an atom's unless the density has a maximum there.", "The values leave out spin–orbit coupling."], "structure": {"cell": {"a": 4.378, "c": 10.386}, "sites": [["La", "2g", 0, 0.5, 0.2546], ["Pt", "1a", 0, 0, 0], ["Pt", "2g", 0, 0.5, 0.6289], ["Ag", "1b", 0.5, 0.5, 0], ["Al", "1c", 0.5, 0.5, 0.5], ["Al", "1d", 0, 0, 0.5], ["Al", "2g", 0, 0.5, 0.8696]], "relaxed_in": "r²SCAN", "starting_structure": "a calculated one from the Alexandria database"}, "values": {"mean_charges_e": {"La": 1.6, "Pt": -2.91, "Ag": -1.1, "Al": 1.66}, "charges_of_unlike_sites_e": {"Pt1": -2.26, "Pt2": -3.24, "Al1": 1.74, "Al2": 1.73, "Al3": 1.58}, "mean_basin_volumes_Å3": {"La": 21.6, "Pt": 33.0, "Ag": 23.3, "Al": 8.4}}, "ground_state": {"method": "r²SCAN", "program": "our DFT code", "energy_above_hull_meV_per_atom": 22, "magnetic_order": "none"}, "run_times": {"this_property": ["Our DFT code, r²SCAN single point with Bader charges (10 atoms, 432 k-points): 44 s on 4 vCPUs (AMD EPYC)."]}}